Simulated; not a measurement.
{"formula": "ScPSe3", "space_group": "R-3", "property": "orbital make-up of the electronic states", "method": {"name": "r²SCAN+rVV10, with Löwdin's projections of the states", "program": "our DFT code", "known_error": "In our tests on 61 crystals, our DFT code and VASP agreed within 0.05 eV on a centre and 1 point on a share nine times in ten, but another choice of orbitals often changes a share by 10 to 60% of itself, and typically moves a centre by 0.1 eV, or by 0.3 for an early metal's d and 0.7 for a metal's p."}, "notes": ["Our DFT code projects the states on free atoms' orbitals, made orthogonal by Löwdin's method, and our own script averages over energy, so counts and shares are approximate.", "A shell's centre is the mean energy of the middle 80% of its filled states, over all its element's atoms, and its marks are the means around their 10% and 90% points. Its count includes its share of the bonds, so a formally empty shell has one too.", "Energies are from the Fermi level, and states are counted down to −17 eV. A shell may have gaps between its marks, so its centre is a mean and needn't be a level. Weight in a distant band can pull a mark far out, and the centre too.", "Densities of states are of both spins, and are converged to about 5%, except beside narrow peaks and in dips. Those at the Fermi level are averaged over about 0.1 eV, so beside a steep edge they take in its tail.", "The rest of the states lies in shells that aren't named, such as most elements' outer s, or in no orbital, as between the atoms. Most metals' empty p shells aren't projected on, so their neighbours' counts and shares take in part of that weight.", "The d shell of Sc is wide enough to take in part of the neighbours' states, so its weight in the filled states and at the Fermi level can be too high.", "These states are calculated without spin–orbit coupling, which would split Se 4p."], "values": {"filled_shells": {"Sc 3d": {"electrons_per_atom": 1.7, "centre_eV": -3.42, "lower_mark_eV": null, "upper_mark_eV": -0.6}, "P 3p": {"electrons_per_atom": 3.0, "centre_eV": null, "lower_mark_eV": null, "upper_mark_eV": -3.4}, "Se 4p": {"electrons_per_atom": 4.5, "centre_eV": -4.15, "lower_mark_eV": -7.1, "upper_mark_eV": -2.7}}, "states_at_the_fermi_level_per_eV_per_atom": 0.4, "mean_states_per_eV_per_atom_in_ranges_from_the_fermi_level": {"−1.5 to 0 eV": 0.13, "−0.3 to 0 eV": 0.21, "0 to 0.3 eV": 0.45, "0 to 1.5 eV": 0.7}, "shares_at_the_fermi_level_percent": {"Se 4p": 46, "Sc 3d": 22, "P 3p": 11, "the rest": 21}, "states_at_the_fermi_level_per_eV_per_atom_of_its_element": {"Sc 3d": 0.44, "P 3p": 0.23, "Se 4p": 0.3}}, "structure": {"cell": {"a": 6.507, "c": 19.46}, "sites": [["Sc", "6c", 0, 0, 0.1669], ["P", "6c", 0, 0, 0.442], ["Se", "18f", 0.001, 0.3429, 0.5855]], "relaxed_in": "r²SCAN+rVV10", "starting_structure": "a calculated one from the Open Quantum Materials Database"}, "ground_state": {"method": "r²SCAN+rVV10", "program": "our DFT code", "energy_above_hull_meV_per_atom": 105, "magnetic_order": "none"}, "notes_on_the_results": {"notes": ["Part of P 3p lies far down, among the s bands, which pull its lower mark down to −14.6 eV, and can pull its centre too, which comes out at −7.39 eV, so neither is given as a value.", "Part of Sc 3d lies far down, among the s bands, which pull its lower mark down to −9.7 eV, so that isn't given as a value.", "Within 1.5 eV of the Fermi level the density of states, per eV and atom and averaged over about 0.1 eV, is highest (1.33) at the upper end of that range. Unaveraged, it is under 0.002, as in a gap or a very light band, from about −2.24 to −1.14 eV."]}, "run_times": {"this_property": ["Our DFT code, r²SCAN+rVV10 single point with density of states (10 atoms, 7×7×7 k-mesh, 12×12×12 k-mesh for the density of states): 32 s on 16 vCPUs (AMD EPYC)."]}}